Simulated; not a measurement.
{"formula": "Ba(O2)3", "space_group": "C2/c", "property": "lattice thermal conductivity", "of": {"temperature_K": 300}, "method": {"name": "the phonons' Boltzmann equation with three-phonon, four-phonon and isotope scattering but none by spins, and wave-like tunnelling between branches, on forces from r²SCAN", "program": "The DFT code, phono3py 4.13 and FourPhonon 1.3, with our own scripts for the force constants", "known_error": "In our tests near 300 K, some in PBEsol, crystals that were too anharmonic for this method or had imaginary modes came out at 0.3 to 4 times the measured value."}, "notes": ["The forces are those of the ferromagnetic state that was calculated, at 0 K. Heat that the spins carry is left out, and so is their scattering of phonons. That scattering would lower the lattice's part, above all where the spins are disordered. In our test at 300 K, MnF₂, MnO and MnTe, and NiO and Fe₂O₃ with a U, came out at 0.7 to 1.4 times their measured conductivities, but Cr₂O₃ at 3.4 times.", "Wavevectors q are in the reciprocal axes of the conventional cell.", "The remaining notes are on the crystal's structure and ground state.", "Where the moments lie on non-metals, the gap in r²SCAN can be far narrower than a hybrid functional's.", "r²SCAN can choose the wrong magnetic order, or give one to a crystal that really has none."], "caution": "Some of these results are doubtful; see the notes after them.", "values": {"conductivity_W_per_m_K": null}, "structure": {"cell": {"a": 9.588, "b": 5.938, "c": 8.003, "beta": 91.53}, "sites": [["Ba", "4e", 0, 0.2201, 0.25], ["O", "8f", 0.0428, 0.4343, 0.9582], ["O", "8f", 0.1602, 0.0599, 0.5329], ["O", "8f", 0.2082, 0.153, 0.6643]], "relaxed_in": "r²SCAN", "starting_structure": "a calculated one from the Materials Project"}, "ground_state": {"method": "r²SCAN", "program": "dft", "energy_above_hull_meV_per_atom": 76, "magnetic_order": "ferromagnetic", "kind_of_order_is_decided_in_this_method": false}, "notes_on_the_results": {"notes": ["The conductivity isn't settled, since at 300 K the calculated widths of its phonons are on average 80.4% of their frequencies, counting none as over 100%, and we trust this perturbation theory only up to 8%. Without four-phonon scattering, whose calculated rates are unsure once they are so high, the mean width would be 11.2%. The fitted force constants give no imaginary phonon.", "The solution itself came to 1.31 W/(m K), as a mean over directions. That and the figures below may be far off, and count as no values. In our tests, crystals that were too anharmonic mostly came out at 0.4 to 0.9 times their measured conductivities, but CuI at 4 times. The force constants were fitted to the forces in 100 randomly displaced supercells, without the long-range forces of Born charges, which couldn't be calculated.", "By direction, the solution came to 1.00 W/(m K) along a, 1.06 along b and 1.87 along c.", "The heat capacity is 2.10 MJ/(m³ K). In displacements as large as classical thermal motion's, the cubic forces are 23% of the harmonic ones. The strongest bonds set that figure, which says little of a loosely held atom. Over all the modes, most of which carry little heat, the phonons' widths are on average 80.4% of their frequencies, and would be 11.2% without four-phonon scattering. Four-phonon collisions make 71% of the scattering of those that carry the heat.", "Half of the heat is carried by phonons below 24 cm⁻¹, and nine tenths below 61, in a spectrum that reaches 1378 and whose widest gap runs from 339 to 1170. Half is carried by free paths of over 2.0 nm, in modes that hold 0.52% of the heat capacity. Half is carried by phonons that are faster than 1.8 km/s, and half by those that live longer than 1.0 ps. These medians follow whichever modes still carry the heat, so more scattering can raise them.", "By frequency, in steps of 20 cm⁻¹ from zero, the shares of the heat are 34, 43, 13, 3, 1, 0 and 1%, with 4% above 140. By branch, counted from the lowest at each wavevector, the first 6 carry 41, 26, 18, 4, 2 and 1%, and the other 36 together 8%.", "These are the 8 modes with the largest shares of the heat on this mesh of 630 wavevectors, each with its number of equivalent wavevectors, its frequency, speed and lifetime, and their joint share: branch 1 at q = (0, 0, 1/7), ×2, 10 cm⁻¹, 2.3 km/s, 8.2 ps, 4.6%; branch 3 at q = (1/5, 0, 0), ×2, 24 cm⁻¹, 3.6 km/s, 2.0 ps, 3.5%; branch 1 at q = (1/5, 1/9, −1/7), ×4, 12 cm⁻¹, 2.2 km/s, 3.4 ps, 3.0%; branch 2 at q = (0, 0, 1/7), ×2, 14 cm⁻¹, 2.4 km/s, 4.2 ps, 2.5%; branch 2 at q = (0, 1/9, 1/7), ×4, 16 cm⁻¹, 2.1 km/s, 2.6 ps, 2.3%; branch 1 at q = (1/5, 1/9, 0), ×4, 11 cm⁻¹, 2.0 km/s, 2.5 ps, 2.2%; branch 1 at q = (0, 1/9, 1/7), ×4, 11 cm⁻¹, 1.5 km/s, 4.5 ps, 2.1%; branch 3 at q = (0, 0, 1/7), ×2, 22 cm⁻¹, 3.6 km/s, 1.4 ps, 2.0%. The modes nearest Γ also stand for the longer waves that the mesh misses, so their shares, and those of the lowest frequencies, depend on the mesh. The four-phonon rates are sampled at random, so the lifetime and share of a mode that is scattered mostly that way can be far off.", "It would be 27% higher without four-phonon scattering, the same with one isotope of each element, and the same by relaxation times. Tunnelling between modes gives 93% of it, or 1.2 W/(m K), which is left out of the shares of the heat above. Tunnelling isn't calculated again for any figure in grains, with one isotope or without four-phonon scattering. In grains of 100 nm, whose walls scatter every phonon, it is 1.31 W/(m K), or 100% as much.", "At 300 K its phonons are strongly damped. Heat then also shifts their frequencies, which is left out, and can change the value by a third or more. The widths and the four-phonon share may be too high, and the conductivity too low, since the crystal has stiff bonds, with phonons up to 1378 cm⁻¹, and where such bonds swing, as in a molecular ion, this method can overstate four-phonon scattering.", "Its harmonic spectrum, by frozen waves, leaves it unsettled whether any mode is imaginary.", "The remaining notes are on the crystal's structure and ground state.", "Started from a learned potential's guess instead, DFT relaxes the crystal into another form, with space group Cc and 15.89 Å³ per atom, which is 4 meV per atom lower.", "Another structure of this formula, one from the Materials Project in space group Pbca, lies 5 meV per atom below the crystal."]}, "run_times": {"this_property": ["Drawing of randomly displaced supercells: 1 s on 4 vCPUs (AMD EPYC).", "r²SCAN single point, 104 runs (spin-polarised): from 25 s (42 atoms, 3×3×3 k-mesh) to 3.0 min (70 atoms, 30 k-points) on 16 vCPUs, summing to 87 min.", "PBEsol single point (14 atoms, 48 k-points, spin-polarised): 11 s on 4 vCPUs (AMD EPYC).", "PBEsol single point (14 atoms, 405 k-points, spin-polarised): 17 s on 16 vCPUs (AMD EPYC).", "PBEsol relaxation, 2 runs (14 atoms, spin-polarised): 8 s (180 k-points, 2 steps) and 11 s (75 k-points, 10 steps) on 16 vCPUs (AMD EPYC).", "PBEsol single point with band energies, 4 runs (14 atoms, 405 k-points, spin-polarised): from 13 s (bands at 21 k-points) to 26 s (bands at 299 k-points) on 16 vCPUs (AMD EPYC), summing to 66 s.", "phono3py and FourPhonon, phonon Boltzmann transport with three-phonon scattering and randomly sampled four-phonon processes, after a fit of force constants to given forces (14 atoms, 630 three-phonon q-points): 5.5 min on 16 vCPUs (Intel Xeon).", "Together these used 25 vCPU-hours."]}}